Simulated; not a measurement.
{"formula": "C12H11CuIN3O", "space_group": "P-1", "property": "electric field gradients and quadrupole couplings", "method": {"name": "r²SCAN+rVV10", "program": "dft", "known_error": "In our tests on 74 crystals, 83 quadrupole couplings of various elements lay typically 10% from the measured ones, and within 25% four times in five, though small ones can be far off."}, "notes": ["The gradients are for atoms at rest. Vzz is the tensor's principal value of largest size. A coupling is the size of eQVzz/h, for the isotope's tabulated quadrupole moment Q (Stone, IAEA, INDC(NDS)-0833, 2021). A site's number counts its element's sites in the structure's order.", "Spin–orbit coupling is left out, which can move the gradients at and beside I. In our tests it moved some heavy elements' by next to nothing, and Bi's in Bi₂Se₃ by over half.", "Our tests had no ²H, and no ¹⁴N in a molecule. Where water or a CH₃, NH₃ or NH₄ group turns, a measured coupling is an average, and can be far smaller.", "The remaining notes are on the crystal's structure and ground state.", "r²SCAN binds monovalent Cu in halides too weakly against divalent Cu and the metal, by 0.3 to 0.5 eV for each Cu atom in our tests against measurement. So it makes the real CuCl, CuBr and CuI unstable, and halides with less Cu too stable.", "r²SCAN+rVV10 puts Cu's and Ag's filled d levels too high, so such a compound's gap is typically 0.6 to 1.1 eV too narrow, and can close."], "caution": "Some of these results are doubtful; see the notes after them.", "structure": {"cell": {"a": 8.008, "b": 9.276, "c": 9.716, "alpha": 90.19, "beta": 73.58, "gamma": 64.43}, "sites": [["Cu", "2i", 0.079, 0.0336, 0.0867], ["C", "2i", 0.0149, 0.2328, 0.7567], ["C", "2i", 0.0451, 0.3513, 0.1592], ["C", "2i", 0.0934, 0.4789, 0.1603], ["C", "2i", 0.1286, 0.7963, 0.2967], ["C", "2i", 0.1257, 0.3962, 0.598], ["C", "2i", 0.2299, 0.6971, 0.3819], ["C", "2i", 0.2523, 0.471, 0.0488], ["C", "2i", 0.2513, 0.9756, 0.3213], ["C", "2i", 0.3083, 0.2092, 0.956], ["C", "2i", 0.3407, 0.7433, 0.4419], ["C", "2i", 0.3582, 0.335, 0.9446], ["C", "2i", 0.347, 0.8878, 0.4141], ["O", "2i", 0.2264, 0.2837, 0.4996], ["N", "2i", 0.0189, 0.3857, 0.731], ["N", "2i", 0.1529, 0.2176, 0.0616], ["N", "2i", 0.1467, 0.9303, 0.2606], ["H", "2i", 0.0121, 0.7771, 0.128], ["H", "2i", 0.0864, 0.6442, 0.7651], ["H", "2i", 0.1602, 0.1358, 0.7003], ["H", "2i", 0.1079, 0.5194, 0.5872], ["H", "2i", 0.2233, 0.584, 0.3986], ["H", "2i", 0.2932, 0.5685, 0.0416], ["H", "2i", 0.2596, 0.0858, 0.293], ["H", "2i", 0.3904, 0.0985, 0.8795], ["H", "2i", 0.4188, 0.67, 0.5109], ["H", "2i", 0.4279, 0.9304, 0.461], ["H", "2i", 0.4816, 0.326, 0.8563], ["I", "2i", 0.3038, 0.8214, 0.8492]], "relaxed_in": "r²SCAN+rVV10", "starting_structure": "a measured one from the Crystallography Open Database"}, "values": {"sites": {"Cu": {"Vzz_1e21_V_per_m2": -4.83, "asymmetry": 0.67, "Vzz_axis": "at 24° to its shortest bond (to N)", "isotope": "63Cu", "quadrupole_coupling_size_MHz": 25.7, "highest_NQR_line_MHz": 13.8}, "C1": {"Vzz_1e21_V_per_m2": 3.28, "asymmetry": 0.46}, "C2": {"Vzz_1e21_V_per_m2": 2.01, "asymmetry": 0.92}, "C3": {"Vzz_1e21_V_per_m2": -2.89, "asymmetry": 0.02}, "C4": {"Vzz_1e21_V_per_m2": 2.59, "asymmetry": 0.72}, "C5": {"Vzz_1e21_V_per_m2": 3.41, "asymmetry": 0.7}, "C6": {"Vzz_1e21_V_per_m2": 2.56, "asymmetry": 0.14}, "C7": {"Vzz_1e21_V_per_m2": 3.07, "asymmetry": 0.22}, "C8": {"Vzz_1e21_V_per_m2": 3.09, "asymmetry": 0.85}, "C9": {"Vzz_1e21_V_per_m2": -2.6, "asymmetry": 0.99}, "C10": {"Vzz_1e21_V_per_m2": 3.77, "asymmetry": 0.08}, "C11": {"Vzz_1e21_V_per_m2": 3.15, "asymmetry": 0.05}, "C12": {"Vzz_1e21_V_per_m2": 3.0, "asymmetry": 0.03}, "O": {"Vzz_1e21_V_per_m2": -15.4, "asymmetry": 0.01, "isotope": "17O", "quadrupole_coupling_size_MHz": 9.52, "highest_NQR_line_MHz": 2.85}, "N1": {"Vzz_1e21_V_per_m2": -7.85, "asymmetry": 0.16, "isotope": "14N", "quadrupole_coupling_size_MHz": 3.88, "highest_NQR_line_MHz": 3.06}, "N2": {"Vzz_1e21_V_per_m2": -7.26, "asymmetry": 0.26, "isotope": "14N", "quadrupole_coupling_size_MHz": 3.59, "highest_NQR_line_MHz": 2.92}, "N3": {"Vzz_1e21_V_per_m2": -7.01, "asymmetry": 0.13, "isotope": "14N", "quadrupole_coupling_size_MHz": 3.46, "highest_NQR_line_MHz": 2.71}, "H1": {"Vzz_1e21_V_per_m2": 2.58, "asymmetry": 0.08, "isotope": "2H", "quadrupole_coupling_size_MHz": 0.178, "highest_NQR_line_MHz": 0.137}, "H2": {"Vzz_1e21_V_per_m2": 2.79, "asymmetry": 0.1, "isotope": "2H", "quadrupole_coupling_size_MHz": 0.193, "highest_NQR_line_MHz": 0.149}, "H3": {"Vzz_1e21_V_per_m2": 2.64, "asymmetry": 0.08, "isotope": "2H", "quadrupole_coupling_size_MHz": 0.183, "highest_NQR_line_MHz": 0.141}, "H4": {"Vzz_1e21_V_per_m2": 2.55, "asymmetry": 0.09, "isotope": "2H", "quadrupole_coupling_size_MHz": 0.176, "highest_NQR_line_MHz": 0.136}, "H5": {"Vzz_1e21_V_per_m2": 2.89, "asymmetry": 0.07, "isotope": "2H", "quadrupole_coupling_size_MHz": 0.2, "highest_NQR_line_MHz": 0.153}, "H6": {"Vzz_1e21_V_per_m2": 2.79, "asymmetry": 0.08, "isotope": "2H", "quadrupole_coupling_size_MHz": 0.193, "highest_NQR_line_MHz": 0.149}, "H7": {"Vzz_1e21_V_per_m2": 2.77, "asymmetry": 0.07, "isotope": "2H", "quadrupole_coupling_size_MHz": 0.192, "highest_NQR_line_MHz": 0.147}, "H8": {"Vzz_1e21_V_per_m2": 2.77, "asymmetry": 0.08, "isotope": "2H", "quadrupole_coupling_size_MHz": 0.192, "highest_NQR_line_MHz": 0.147}, "H9": {"Vzz_1e21_V_per_m2": 2.85, "asymmetry": 0.04, "isotope": "2H", "quadrupole_coupling_size_MHz": 0.197, "highest_NQR_line_MHz": 0.15}, "H10": {"Vzz_1e21_V_per_m2": 2.92, "asymmetry": 0.04, "isotope": "2H", "quadrupole_coupling_size_MHz": 0.202, "highest_NQR_line_MHz": 0.153}, "H11": {"Vzz_1e21_V_per_m2": 2.9, "asymmetry": 0.06, "isotope": "2H", "quadrupole_coupling_size_MHz": 0.2, "highest_NQR_line_MHz": 0.153}, "I": {"Vzz_1e21_V_per_m2": 31.2, "asymmetry": 0.39, "isotope": "127I", "quadrupole_coupling_size_MHz": 520, "highest_NQR_line_MHz": 151}}}, "ground_state": {"method": "r²SCAN+rVV10", "program": "dft", "energy_above_hull_meV_per_atom": 222, "magnetic_order": "none"}, "notes_on_the_results": {"notes": ["By Löwdin's projections, Cu's d orbitals hold 9.80 electrons, and dxy + dx²−y² − (dxz + dyz)/2 − dz² is 0.00, with z along the axis of Vzz. These counts move charge from anions to cations, so they compare only between sites with like neighbours, and to about 0.03 electron. A positive imbalance makes Vzz more positive, but uneven p orbitals, which aren't counted, often outweigh it.", "Where the asymmetry is near 1, Vzz's sign and axis say little."]}, "run_times": {"this_property": ["r²SCAN+rVV10 single point with electric field gradients (58 atoms, 80 k-points): 41 s on 16 vCPUs (AMD EPYC).", "r²SCAN+rVV10 single point (58 atoms, 80 k-points): 75 s on 16 vCPUs (AMD EPYC).", "Together these used 31 vCPU-minutes."]}}